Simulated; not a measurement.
{"formula": "CoSbP", "space_group": "Pbca", "property": "orbital make-up of the electronic states", "method": {"name": "r²SCAN, with Löwdin's projections of the states", "program": "our DFT code", "known_error": "In our tests on 61 crystals, our DFT code and VASP agreed within 0.05 eV on a centre and 1 point on a share nine times in ten, but another choice of orbitals often changes a share by 10 to 60% of itself, and typically moves a centre by 0.1 eV, or by 0.3 for an early metal's d and 0.7 for a metal's p."}, "notes": ["Our DFT code projects the states on free atoms' orbitals, made orthogonal by Löwdin's method, and our own script averages over energy, so counts and shares are approximate.", "A shell's centre is the mean energy of the middle 80% of its filled states, over all its element's atoms, and its marks are the means around their 10% and 90% points. Its count includes its share of the bonds, so a formally empty shell has one too.", "Energies are from the valence-band top, and states are counted down to −12 eV, or −17 for Sb 5s, Sb 5p and P 3p. A shell may have gaps between its marks, so its centre is a mean and needn't be a level. Weight in a distant band can pull a mark far out, and the centre too.", "The shares of the highest filled and the lowest empty state are means over any states that are degenerate with them. Those within 0.3 eV can differ, since a flatter band nearby can outweigh that state.", "The rest of the states lies in shells that aren't named, such as most elements' outer s, or in no orbital, as between the atoms. Most metals' empty p shells aren't projected on, so their neighbours' counts and shares take in part of that weight.", "These states are calculated without spin–orbit coupling, which would split Sb 5p.", "The remaining notes are on the crystal's structure and ground state.", "r²SCAN puts the magnetic metals Cr, Fe and Co too low in energy beside many of their compounds, so one that has been made can seem unstable, most of all where that element is among its competing phases."], "caution": "The crystal's structure or ground state is in some doubt; see the notes after the results.", "structure": {"cell": {"a": 5.939, "b": 5.973, "c": 10.941}, "sites": [["Co", "8c", 0.0149, 0.1168, 0.101], ["Sb", "8c", 0.1196, 0.0025, 0.3241], ["P", "8c", 0.1474, 0.7257, 0.5689]], "relaxed_in": "r²SCAN", "starting_structure": "a calculated one from the Alexandria database"}, "values": {"filled_shells": {"Co 3d": {"electrons_per_atom": 8.0, "centre_eV": -1.96, "lower_mark_eV": -4.1, "upper_mark_eV": -0.8}, "Sb 5s": {"electrons_per_atom": 1.7, "centre_eV": -9.11, "lower_mark_eV": -12.4, "upper_mark_eV": -4.0}, "Sb 5p": {"electrons_per_atom": 3.2, "centre_eV": -3.42, "lower_mark_eV": -8.7, "upper_mark_eV": -0.7}, "P 3p": {"electrons_per_atom": 3.5, "centre_eV": -3.85, "lower_mark_eV": -7.5, "upper_mark_eV": -1.1}}, "shares_within_0.3_eV_of_the_valence_band_top_percent": {"Co 3d": 39, "Sb 5p": 30, "P 3p": 24, "Sb 5s": 1, "the rest": 7}, "shares_within_0.3_eV_of_the_conduction_band_bottom_percent": {"Co 3d": 57, "Sb 5p": 17, "P 3p": 14, "Sb 5s": 5, "the rest": 7}, "shares_of_the_highest_filled_state_percent": {"Sb 5p": 40, "P 3p": 32, "Co 3d": 19, "Sb 5s": 1, "the rest": 8}, "shares_of_the_lowest_empty_state_percent": {"Co 3d": 52, "Sb 5p": 34, "Sb 5s": 4, "P 3p": 2, "the rest": 8}}, "ground_state": {"method": "r²SCAN", "program": "our DFT code", "energy_above_hull_meV_per_atom": 43, "magnetic_order": "none"}, "notes_on_the_results": {"notes": ["The remaining notes are on the crystal's structure and ground state.", "Without spin–orbit coupling, a narrow gap in r²SCAN of a compound of Sb, Te, Hg or Tl can be too wide as well as too narrow."]}, "run_times": {"this_property": ["Our DFT code, r²SCAN single point with density of states (24 atoms, 75 k-points, 500-point k-mesh for the density of states): 45 s on 16 vCPUs (AMD EPYC)."]}}